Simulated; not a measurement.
{"formula": "Zr2Ni2Rh4B", "space_group": "I4/mmm", "property": "magnetic ground state among collinear orders", "method": {"name": "r²SCAN", "program": "dft", "known_error": "On metals of V to Ni other than oxides and halides in our tests, it told rightly whether a magnet has a net moment or is an antiferromagnet in 82 of 96, made strong magnets' net moments 14% too large on average, and gave moments to 13 of 22 that have no magnetic order. Its competing phases and elements may have used any of our builds. Put on one zero, their energies agreed within 0.13 meV per atom in nine of ten, but about one magnetic run in fifty ended in another state."}, "notes": ["The moments are spins alone, and a site's is that within a sphere whose radius is about 0.4 of its atom's shortest bond.", "Moments that are too large can reverse the polarisation's sign, as they do in iron.", "In our tests r²SCAN made most magnetic metals' net moments too large, a few by over half. A weak moment can be several times too large, and even a large one may not be real."], "caution": "Some of these results are doubtful; see the notes after them.", "structure": {"cell": {"a": 5.66, "c": 7.646}, "sites": [["Zr", "4d", 0, 0.5, 0.25], ["Ni", "4e", 0, 0, 0.2578], ["Rh", "8h", 0.257, 0.257, 0], ["B", "2a", 0, 0, 0]], "relaxed_in": "r²SCAN", "starting_structure": "a calculated one from the Alexandria database"}, "values": {"magnetic_order": "ferromagnetic", "kind_of_order_is_decided_in_this_method": false, "net_moment_μB_per_formula_unit": 0.38, "magnetisation_T": 0.036, "site_moments_μB": {"Ni": 0.15, "Rh": 0.05}, "spin_polarisation_at_fermi_level_percent": -58, "list_of_orders": [{"order": "parallel spins", "energy_meV_per_magnetic_atom": 0}, {"order": "no moments", "energy_meV_per_magnetic_atom": 1.6}]}, "ground_state": {"method": "r²SCAN", "program": "dft", "energy_above_hull_meV_per_atom": 0}, "notes_on_the_results": {"notes": ["By their coarse meshes of k-points, the list's energies can be several meV off.", "The polarisation is averaged over about 0.1 eV, and is negative since it favours the minority spin.", "The magnetic order is undecided, since the lowest states are too close to rank with confidence. One of them has no moments, and the values are for another. DFT often gives a metal weak moments that the real one lacks, so this one's may not be real.", "This is the lowest state found from nine collinear starts. The list's distances and energies, per Ni, are from rougher runs with fewer k-points, on the structure relaxed from parallel spins. With the full k-points, and relaxed only where that promised a gain, the best other state lies 2.6 meV per Ni higher."]}}